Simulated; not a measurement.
{"formula": "Ti8PtSn2", "space_group": "C2/m", "property": "electric field gradients and quadrupole couplings", "method": {"name": "r²SCAN", "program": "dft", "known_error": "These runs use the DFT code's usual PAW data, as the ground state did."}, "notes": ["The gradients are for atoms at rest. Vzz is the tensor's principal value of largest size. A coupling is the size of eQVzz/h, for the isotope's tabulated quadrupole moment Q (Stone, IAEA, INDC(NDS)-0833, 2021). A site's number counts its element's sites in the structure's order.", "Spin–orbit coupling is left out, which can move the gradients at and beside Pt and Sn. In our tests it moved some heavy elements' by next to nothing, and Bi's in Bi₂Se₃ by over half.", "We haven't compared a gradient at Pt with measurement, so the known error doesn't cover it.", "The gradients are those of the magnetic state, whose order, uneven filling of the orbitals or slight distortion can give a site a gradient or an asymmetry that the structure's symmetry forbids. Where it makes a site's atoms differ, the largest is given. An NQR line leaves out the hyperfine field of that order, which would split it.", "The remaining notes are on the crystal's structure and ground state.", "r²SCAN can give a metal moments that are too large, or that the real one lacks, and can choose the wrong order."], "caution": "Some of these results are doubtful; see the notes after them.", "structure": {"cell": {"a": 15.506, "b": 4.704, "c": 5.328, "beta": 94.32}, "sites": [["Ti", "4i", 0.086, 0, 0.5534], ["Ti", "4i", 0.1613, 0, 0.1104], ["Ti", "4i", 0.2665, 0, 0.6631], ["Ti", "4i", 0.4568, 0, 0.7265], ["Pt", "2a", 0, 0, 0], ["Sn", "4i", 0.3478, 0, 0.1999]], "relaxed_in": "r²SCAN", "starting_structure": "a calculated one from the Alexandria database"}, "values": {"sites": {"Ti1": {"Vzz_1e21_V_per_m2": 0.24, "asymmetry": 0.01, "isotope": "49Ti", "quadrupole_coupling_size_MHz": 1.41, "highest_NQR_line_MHz": 0.301}, "Ti2": {"Vzz_1e21_V_per_m2": -2.07, "asymmetry": 0.94, "isotope": "49Ti", "quadrupole_coupling_size_MHz": 12.4, "highest_NQR_line_MHz": 2.4}, "Ti3": {"Vzz_1e21_V_per_m2": -1.63, "asymmetry": 0.56, "isotope": "49Ti", "quadrupole_coupling_size_MHz": 9.74, "highest_NQR_line_MHz": 2.02}, "Ti4": {"Vzz_1e21_V_per_m2": 3.74, "asymmetry": 0.79, "isotope": "49Ti", "quadrupole_coupling_size_MHz": 22.3, "highest_NQR_line_MHz": 4.47}, "Pt": {"Vzz_1e21_V_per_m2": 34.4, "asymmetry": 0.04, "Vzz_axis": "at 20° to its shortest bond (to Ti)"}, "Sn": {"Vzz_1e21_V_per_m2": 5.16, "asymmetry": 0.31}}}, "ground_state": {"method": "r²SCAN", "program": "dft", "energy_above_hull_meV_per_atom": 87, "magnetic_order": "antiferromagnetic"}, "notes_on_the_results": {"notes": ["By Löwdin's projections in the DFT code, Pt's d orbitals hold 8.91 electrons, and dxy + dx²−y² − (dxz + dyz)/2 − dz² is +0.01, with z along the axis of Vzz. These counts move charge from anions to cations, so they compare only between sites with like neighbours, and to about 0.03 electron. A positive imbalance makes Vzz more positive, but uneven p orbitals, which aren't counted, often outweigh it.", "The gradient at Pt is what is left of large parts that cancel.", "At Ti1, Ti2, Ti3, Ti4 and Sn, a coarser mesh of k-points may change the gradient by up to a quarter, or by 0.04 × 10²¹ V/m² where it is small.", "Where the asymmetry is near 1, Vzz's sign and axis say little."]}, "run_times": {"this_property": ["r²SCAN single point with electric field gradients (11 atoms, 972 k-points, spin-polarised): 3.1 min on 16 vCPUs (Intel Xeon).", "r²SCAN single point with electric field gradients on a coarser k-mesh as a check (11 atoms, 480 k-points, spin-polarised): 61 s on 16 vCPUs (Intel Xeon).", "r²SCAN single point (11 atoms, 480 k-points, spin-polarised): 98 s on 16 vCPUs (AMD EPYC).", "Together these used 93 vCPU-minutes."]}}